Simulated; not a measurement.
{"formula": "RbYbBr3", "space_group": "Pnma", "property": "effective masses", "method": {"name": "r²SCAN+rVV10 without spin–orbit coupling or phonons, as the bare bands' conductivity masses, averaged over each edge's carriers at 300 K", "program": "The DFT code and BoltzTraP2 26.3.1"}, "notes": ["A carrier's mass is the harmonic mean over directions.", "The distance to the next band is the least at one k-point, among the states within 0.1 eV of the edge.", "Spin–orbit coupling on its heavy atoms can change the masses markedly.", "Spin–orbit coupling splits a degenerate valence top, and can make the holes' density-of-states mass lighter.", "Values are capped at 50 mₑ. A heavier mass is only rough, and the interpolation's noise can make it far too light.", "The remaining notes are on the crystal's structure and ground state.", "r²SCAN binds trivalent Yb too weakly, by about 0.6 eV for each Yb atom beyond its usual error, and divalent YbCl₂ by 0.4, in our tests against measurement.", "r²SCAN puts ytterbium's filled 4f states too high, so the real gap may be much wider than r²SCAN's.", "With spin–orbit coupling a gap in r²SCAN+rVV10 is usually too narrow, so it needn't be nearer the real one than the gap without."], "caution": "Some of these results are doubtful; see the notes after them.", "structure": {"cell": {"a": 8.016, "b": 11.112, "c": 7.632}, "sites": [["Rb", "4c", 0.0715, 0.25, 0.4767], ["Yb", "4a", 0, 0, 0], ["Br", "4c", 0.4871, 0.25, 0.5842], ["Br", "8d", 0.198, 0.5422, 0.6931]], "relaxed_in": "r²SCAN+rVV10", "starting_structure": "a calculated one from the Materials Project"}, "values": {"electron_mass_mₑ": 0.33, "electron_masses_by_direction_mₑ": {"along a": 0.31, "along b": 0.33, "along c": 0.33}, "electron_density_of_states_mass_mₑ": 0.32, "effective_density_of_conduction_states_at_300_K_per_cm3": 4.5e+18, "conduction_bottom_at": "Γ", "distance_to_the_next_conduction_band_eV": 0.69, "hole_mass_mₑ": "over 50", "hole_masses_by_direction_mₑ": {"along b": "over 50", "along a": "over 50", "along c": "over 50"}, "hole_density_of_states_mass_mₑ": 46, "effective_density_of_valence_states_at_300_K_per_cm3": 7.8e+21, "valence_top_at": "Γ", "distance_to_the_next_valence_band_eV": 0.0}, "ground_state": {"method": "r²SCAN+rVV10", "program": "dft", "energy_above_hull_meV_per_atom": 9, "magnetic_order": "none"}, "notes_on_the_results": {"notes": ["Holes, whose edge lies at Γ: 70 mₑ along b, 72 along a and 82 along c, with a harmonic mean of 74. Their density-of-states mass, with all bands and valleys, is 46.1 mₑ. Three bands meet at the edge.", "The gap of these bands, 0.86 eV, is well under HSE06's, 3.06, so their edges may be other states than the real ones, or have other shapes.", "A check of the slopes at some points suggests that the interpolation makes the holes about 9% too heavy.", "r²SCAN+rVV10 puts ytterbium's filled 4f states too high, so the holes here may be theirs where a real crystal's aren't.", "The remaining notes are on the crystal's structure and ground state.", "The crystal lies 9 meV per atom above another structure of this formula, one from Alexandria in space group Cmcm."], "on_the_method": {"known_error": "We have no test on bands as narrow as its holes', whose masses depend strongly on the functional, and whose real carriers often hop as small polarons."}}, "run_times": {"this_property": ["r²SCAN+rVV10 single point with band energies, 6 runs (20 atoms, 36 k-points): from 13 s (bands at 24 k-points) to 1.9 min (bands at 320 k-points) on 16 vCPUs (AMD EPYC), summing to 5.2 min.", "BoltzTraP2, band interpolation and Boltzmann transport (20 atoms, 29 bands, 153 irreducible k-points): 15 s on 4 vCPUs (Intel Xeon).", "Together these used 83 vCPU-minutes."]}}